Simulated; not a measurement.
{"formula": "SbSI", "space_group": "Pnma", "property": "relaxed structure and ground state", "method": {"name": "LDA", "program": "dft", "in_general": "The crystal is relaxed with density functional theory in a plane-wave PAW code, using LDA, the local density approximation, with spin. DFT starts from a learned potential's guess (PET-MAD or PET-OMat) where that lies near the starting structure, and from the starting structure too where the guess goes far. A few collinear magnetic orders are tried wherever a moment survives, and the relaxation keeps the starting symmetry unless such an order lowers it. All this is at 0 K, for perfectly ordered crystals, without zero-point energy, spin–orbit coupling, a Hubbard U or long-range dispersion forces.", "caveats": ["Spin–orbit coupling, which is left out, may narrow this gap. In our tests on 207 iodides, pooled over methods from PBE and r²SCAN to hybrids and G₀W₀, it took 0.2 eV off the gap in the median, and up to 0.5.", "Its PAW files were made for PBE, and in tests two programs' LDA formation energies typically differed by 0.01 eV per atom, and by 0.02 in oxides."]}, "structure": {"cell": {"a": 8.294, "b": 4.014, "c": 9.937}, "sites": [["Sb", "4c", 0.1276, 0.25, 0.1243], ["S", "4c", 0.3411, 0.25, 0.4511], ["I", "4c", 0.0108, 0.25, 0.6692]], "relaxed_in": "LDA", "starting_structure": "a measured one from the Crystallography Open Database", "before_relaxation": {"space_group": "Pnma", "cell": {"a": 8.52, "b": 4.1, "c": 10.13}, "sites": [["Sb", "4c", 0.1189, 0.25, 0.1243], ["S", "4c", 0.3404, 0.25, 0.4502], ["I", "4c", 0.008, 0.25, 0.6724]]}}, "values": {"volume_Å3_per_atom": 27.57, "density_g_per_cm3": 5.64, "formation_energy_eV_per_atom": -0.349, "band_gap_eV": 1.41, "least_direct_gap_eV": 1.5, "magnetic_order": "none"}, "measured": ["Measured at an unlisted temperature: a = 8.520 Å, b = 4.100 Å and c = 10.130 Å (Kikuchi et al., Journal of the Physical Society of Japan 23, 337, 1967; COD 1537520). The relaxed volume is 6.5% smaller. In the measured cell, the relaxed fractional coordinates put every atom within 0.08 Å of its measured place."], "notes_on_the_results": {"notes": ["Relaxed SbSI: space group Pnma, 12 atoms in the primitive cell, 27.57 Å³ per atom, 5.64 g/cm³", "Neighbours: Sb has 3 S (1 at 2.49 and 2 at 2.66 Å) and 4 I (2 at 3.09 and 2 at 3.64 Å) [1 more S at 3.70 Å]. S has 3 Sb (1 at 2.49 and 2 at 2.66 Å). I has 4 Sb (2 at 3.09 and 2 at 3.64 Å, the nearest two 81° apart). The shortest Sb–Sb distance is 3.82 Å.", "The strongest bonds, judged by their lengths, form chains, and the shortest contact between those is S–I at 3.49 Å.", "Formation energy: −0.349 eV per atom, from rhombohedral Sb (space group R-3m), orthorhombic S₈ (space group Fddd) and solid I₂ (space group Cmce).", "Magnetism: no moments survive from a start with parallel spins.", "Band gap (LDA): 1.41 eV, indirect, from a point near k = (0.01, 0.21, 0) to a point near k = (0.26, 0, 0.43). The least direct gap is 1.50 eV, at a point near k = (0.23, 0, 0.41). Spin–orbit coupling, which is left out, may narrow this gap. In our tests on 207 iodides, pooled over methods from PBE and r²SCAN to hybrids and G₀W₀, it took 0.2 eV off the gap in the median, and up to 0.5. Here k is in the reciprocal axes of the conventional cell."]}, "run_times": {"this_calculation": ["LDA single point (12 atoms, 36 k-points, spin-polarised): 19 s on 4 vCPUs (Intel Xeon).", "LDA relaxation (12 atoms, 36 k-points, 14 steps): 2.2 min on 4 vCPUs (AMD EPYC).", "LDA relaxation (12 atoms, 126 k-points, 5 steps): 21 s on 16 vCPUs (Intel Xeon).", "LDA single point with band energies, 4 runs (12 atoms, 36 k-points): from 10 s (bands at 15 k-points) to 35 s (bands at 69 k-points) on 4 vCPUs, summing to 80 s.", "Together these used 21 vCPU-minutes."]}}